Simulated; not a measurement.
{"formula": "NdOs4P12", "space_group": "Im-3", "property": "orbital make-up of the electronic states", "method": {"name": "r²SCAN, with Löwdin's projections of the states", "program": "our DFT code", "known_error": "In our tests on 61 crystals, our DFT code and VASP agreed within 0.05 eV on a centre and 1 point on a share nine times in ten, but another choice of orbitals often changes a share by 10 to 60% of itself, and typically moves a centre by 0.1 eV, or by 0.3 for an early metal's d and 0.7 for a metal's p."}, "notes": ["Our DFT code projects the states on free atoms' orbitals, made orthogonal by Löwdin's method, and our own script averages over energy, so counts and shares are approximate.", "A shell's centre is the mean energy of the middle 80% of its filled states, over all its element's atoms, and its marks are the means around their 10% and 90% points. Its count includes its share of the bonds, so a formally empty shell has one too.", "Energies are from the Fermi level, and states are counted down to −12 eV, or −17 for Nd 5d and P 3p. A shell may have gaps between its marks, so its centre is a mean and needn't be a level. Weight in a distant band can pull a mark far out, and the centre too.", "Densities of states are of both spins, and are converged to about 5%, except beside narrow peaks and in dips. Those at the Fermi level are averaged over about 0.1 eV, so beside a steep edge they take in its tail.", "The rest of the states lies in shells that aren't named, such as most elements' outer s, or in no orbital, as between the atoms. Most metals' empty p shells aren't projected on, so their neighbours' counts and shares take in part of that weight.", "The d shell of Nd is wide enough to take in part of the neighbours' states, so its weight in the filled states and at the Fermi level can be too high.", "These states are calculated without spin–orbit coupling, which would split Os 5d.", "The remaining notes are on the crystal's structure and ground state.", "Nd is calculated as trivalent, with its 4f electrons held in the core, so their moment and levels are left out. Its PAW file is pslibrary's, regenerated with an added f projector that was set by agreement with VASP.", "The ground state's values with spin–orbit coupling are our DFT code's without it, plus the changes that VASP finds in r²SCAN, since our DFT code can't add it with our PAW files that hold 4f electrons in the core."], "values": {"filled_shells": {"Nd 5d": {"electrons_per_atom": 2.1, "centre_eV": -3.88, "lower_mark_eV": null, "upper_mark_eV": -0.7}, "Os 5d": {"electrons_per_atom": 7.2, "centre_eV": -2.44, "lower_mark_eV": -6.2, "upper_mark_eV": -0.5}, "P 3p": {"electrons_per_atom": 3.4, "centre_eV": -3.92, "lower_mark_eV": -8.6, "upper_mark_eV": -0.8}}, "states_at_the_fermi_level_per_eV_per_atom": 0.28, "mean_states_per_eV_per_atom_in_ranges_from_the_fermi_level": {"−1.5 to 0 eV": 0.81, "−0.3 to 0 eV": 0.32, "0 to 0.3 eV": 0.14, "0 to 1.5 eV": 0.071}, "shares_at_the_fermi_level_percent": {"P 3p": 61, "Os 5d": 28, "Nd 5d": 2, "the rest": 10}, "states_at_the_fermi_level_per_eV_per_atom_of_its_element": {"Nd 5d": 0.084, "Os 5d": 0.32, "P 3p": 0.24}}, "structure": {"cell": {"a": 8.099}, "sites": [["Nd", "2a", 0, 0, 0], ["Os", "8c", 0.25, 0.25, 0.25], ["P", "24g", 0, 0.1431, 0.357]], "relaxed_in": "r²SCAN", "starting_structure": "a calculated one from the Materials Project"}, "ground_state": {"method": "r²SCAN", "program": "our DFT code", "energy_above_hull_meV_per_atom": 15, "magnetic_order_without_4f_moments": "none"}, "notes_on_the_results": {"notes": ["Part of Nd 5d lies far down, among the s bands, which pull its lower mark down to −10.6 eV, so that isn't given as a value.", "Within 1.5 eV of the Fermi level the density of states, per eV and atom and averaged over about 0.1 eV, is highest (1.07) at −0.40 eV. It stays above half of that from −2.83 to −0.23 eV, which reaches beyond those 1.5 eV. Within 1.5 eV of the Fermi level it is lowest (0.006) at +1.15 eV."]}, "run_times": {"this_property": ["Our DFT code, r²SCAN single point with density of states (17 atoms, 6×6×6 k-mesh, 12×12×12 k-mesh for the density of states): 20 s on 16 vCPUs (AMD EPYC)."]}}